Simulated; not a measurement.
{"formula": "Pb", "space_group": "Fm-3m", "property": "relaxed structure and ground state", "method": {"name": "AM05", "program": "VASP 6.6.1", "in_general": "The crystal is relaxed with density functional theory in VASP, a plane-wave PAW code, using AM05, a GGA functional, with spin. DFT starts from a learned potential's guess (PET-MAD or PET-OMat) where that lies near the starting structure, and from the starting structure too where the guess goes far. A few collinear magnetic orders are tried wherever a moment survives, and the relaxation keeps the starting symmetry unless such an order lowers it. All this is at 0 K, for perfectly ordered crystals, without zero-point energy, spin–orbit coupling, a Hubbard U or long-range dispersion forces. VASP gives the energies, forces and stresses, and our own optimiser moves the atoms and the cell, with the stress corrected for the finite cutoff."}, "structure": {"cell": {"a": 4.945}, "sites": [["Pb", "4a", 0, 0, 0]], "relaxed_in": "AM05", "starting_structure": "a measured one from the Crystallography Open Database", "before_relaxation": {"space_group": "Fm-3m", "cell": {"a": 4.95}, "sites": [["Pb", "4a", 0, 0, 0]]}}, "values": {"volume_Å3_per_atom": 30.22, "density_g_per_cm3": 11.38, "formation_energy_eV_per_atom": 0.0, "band_gap_eV": 0.0, "magnetic_order": "none"}, "measured": ["Measured at an unlisted temperature: a = 4.950 Å (Bouad et al., Journal of Solid State Chemistry 173, 189, 2003; COD 1531228). The relaxed volume is 0.3% smaller."], "notes_on_the_results": {"notes": ["Relaxed Pb: space group Fm-3m, 1 atom in the primitive cell, 30.22 Å³ per atom, 11.38 g/cm³", "Neighbours: Pb has 12 Pb at 3.50 Å [cuboctahedron].", "Formation energy: 0.000 eV per atom, from fcc Pb (space group Fm-3m).", "Magnetism: no moments survive from a start with parallel spins.", "Band gap (AM05): none, so it is a metal. The density of states at the Fermi level, averaged over about 0.1 eV, is 0.49 per eV per atom."]}, "run_times": {"this_calculation": ["VASP, AM05 single point (1 atom, 5×5×5 k-mesh, spin-polarised, light settings): 12 s on 16 vCPUs (AMD EPYC).", "The learned potential PET-OMat, finite-difference Hessian to precondition DFT's relaxation, 2 runs (1 atom): 9 to 11 s each on 4 vCPUs (AMD EPYC).", "VASP, AM05 relaxation, 2 runs (1 atom): 38 s (11×11×11 k-mesh, 4 steps) and 39 s (15×15×15 k-mesh, 3 steps) on 16 vCPUs (AMD EPYC).", "VASP, AM05 single point with band energies (1 atom, 11×11×11 k-mesh, bands at 132 k-points): 14 s on 16 vCPUs (AMD EPYC).", "Together these used 29 vCPU-minutes."]}}